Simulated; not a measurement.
{"formula": "PdCu5Si2", "space_group": "Immm", "property": "optical response and colour of a metal", "method": {"name": "r²SCAN", "program": "dft", "known_error": "In our tests on 21 metals, its reflectance near 633 nm missed the measured one by 4 percentage points in the median, but by 19 to 28 in copper, TiN and AuAl₂, and in an earlier test by 38 in VN."}, "notes": ["The spectrum is that of independent particles, without local fields or spin–orbit coupling. The free electrons' damping isn't calculated, but taken as 0.1 eV. The transitions between bands are smeared by 0.1 eV, and their lifetimes, which would smooth peaks and dips, are left out.", "A reflectance is a flat surface's at normal incidence, and the colour is that of its mirror reflection in daylight. They and ε are means over polarisations. The film is free-standing and has that mean ε, and the sunlight is AM1.5G. The sphere is far smaller than the wavelength, and a value for a range is a mean over photon energy. The dip is the lowest clear local minimum from 390 to 750 nm, and its place is only rough.", "r²SCAN puts the filled d bands of Cu too high, so any transitions from them begin too low, in a true metal by some tenths of an eV.", "The lowest plasmon is taken as the first energy at which ε₁ rises through zero with an ε₂ under 2, or under 5 if that zero is sharp. The strongest peak of energy loss can lie far higher. Over 8 eV ε₁ often grazes zero, so the plasmon can be many eV wide, and another zero could have counted. Its energy hasn't been tested against measurement."], "structure": {"cell": {"a": 2.707, "b": 7.883, "c": 9.189}, "sites": [["Pd", "2a", 0, 0, 0], ["Cu", "2d", 0.5, 0, 0.5], ["Cu", "8l", 0, 0.221, 0.3647], ["Si", "4j", 0.5, 0, 0.2367]], "relaxed_in": "r²SCAN", "starting_structure": "a calculated one from the Alexandria database"}, "values": {"unscreened_plasma_energy_of_free_electrons_eV": 6.2, "least_unscreened_plasma_energy_over_polarisations_eV": 5.65, "polarisation_of_plasmon_and_onset": "along c", "lowest_plasmon_eV": 17.2, "interband_onset_eV": null, "reflectance_percent": {"450 nm": 48, "550 nm": 52, "633 nm": 63, "650 nm": 64}, "permittivity_at_633_nm": {"ε1": -8.9, "ε2": 14}, "dip_in_reflectance": {"wavelength_nm": 510, "reflectance_percent": 47}, "interband_ε2": {"0.5 eV": 52, "0.75 eV": 37, "1 eV": 26, "1.25 eV": 26, "1.5 eV": 23, "2 eV": 13, "3 eV": 14, "5 eV": 7.6}, "plasmonic_quality_−ε1/ε2_at_633_nm": 0.63, "colour_CIELAB": {"L*": 78, "a*": 7, "b*": 6, "C*": 9}, "sunlight_absorbed_by_an_opaque_piece_percent": 35, "daylight_through_a_10_nm_film_percent": 34, "width_of_hyperbolic_range_eV": 0.0, "absorption_of_a_small_sphere_in_water_um2_per_um3": {"400 to 700 nm": 19, "700 to 1350 nm": 4.8}, "mean_interband_ε2_from_800_to_2500_nm": 31}, "ground_state": {"method": "r²SCAN", "program": "dft", "energy_above_hull_meV_per_atom": 79, "magnetic_order": "none"}, "notes_on_the_results": {"notes": ["The free electrons' plasma energy is 6.20 eV (5.7 along a, 6.4 along b and 6.5 along c). The plasmon is given for light polarised along c, where the crystal conducts best. With the transitions between bands, the lowest plasmon lies at 17.20 eV, where that polarisation's ε₁ rises through zero and ε₂, with the free electrons' part, is 0.94.", "Up to 8 eV, the mean ε₂ of the transitions between bands has a local peak of 14 at 3.0 eV. For light polarised along c, the ε₂ of the transitions between bands is already over 1 at 0.3 eV, the lowest energy that is looked at, so no onset is given. A clear window, in which it stays under 1 just above the plasmon, is looked for only where the plasmon lies under 5 eV.", "At 633 nm, by axis, ε is −5.4 + 15i along a, −7.6 + 14i along b and −14 + 14i along c. Depending on the polarisation, it reflects 57% along a, 61% along b and 71% along c, a contrast of 14 points.", "The absorption of a small sphere of it in water has no strong, clear peak between 0.5 and 5 eV, but rises to 58 μm² per μm³ by 5 eV. The sphere's plasmon needs ε₁ near −3.5 and a small ε₂.", "From 4.49 eV to 5.68 eV, ε₁ is negative for one polarisation and positive for another, and that is the widest of several such stretches. But to count as hyperbolic it has to be larger in size than ε₂ in both, and no such range is 0.05 eV wide. Within that stretch it comes nearest at 5.14 eV, where ε is 1.5 + 8.0i along a, −0.72 + 7.3i along b and −1.4 + 7.7i along c."]}, "run_times": {"this_property": ["r²SCAN single point with independent-particle optics (8 atoms, 648 k-points, 99 bands, k·p interpolation between the k-points): 87 s on 4 vCPUs (AMD EPYC)."]}}